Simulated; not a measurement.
{"formula": "V5ZnAl4", "space_group": "P4/mmm", "property": "magnetic ordering temperature, exchange couplings and magnons", "method": {"name": "r²SCAN linear response, with a classical Monte Carlo", "program": "The DFT code and UppASD 6.0.2"}, "notes": ["The spins are turned slightly, with all the electrons free to relax, and the energy is mapped on E = −Σ J e·e over pairs of unit vectors, so a positive J favours parallel spins.", "The Curie–Weiss temperature is much rougher than an ordering temperature, and can have the wrong sign where couplings compete.", "A coupling's neighbours are the number of such pairs that an atom of its first site has, on average.", "An element's sites are numbered as they come in the structure.", "The remaining notes are on the crystal's structure and ground state.", "r²SCAN can give a metal moments that are too large, or that the real one lacks, and can choose the wrong order.", "r²SCAN's large moments on V made several metals' volumes over 5% too large in our tests."], "caution": "Some of these results are doubtful; see the notes after them.", "values": {"neel_temperature_K": 1130, "mean_field_temperature_K": 1630, "curie_weiss_temperature_K": -1460, "model_keeps_the_order": true, "magnon_bandwidth_meV": 594, "fastest_magnon_speed_km_per_s": 160, "mean_spins_with_what_they_induce_μB": {"V1": 1.34, "V2": 1.32, "V3": 1.71}, "chief_couplings": [{"pair": "V1–V1", "distance_Å": 2.67, "neighbours": 4, "spins": "opposed", "J_meV": -65.9}, {"pair": "V1–V1", "distance_Å": 3.77, "neighbours": 4, "spins": "parallel", "J_meV": -22.4}, {"pair": "V2–V2", "distance_Å": 2.67, "neighbours": 4, "spins": "opposed", "J_meV": -66.9}, {"pair": "V2–V2", "distance_Å": 3.77, "neighbours": 4, "spins": "parallel", "J_meV": -20.7}, {"pair": "V3–V3", "distance_Å": 2.67, "neighbours": 4, "spins": "opposed", "J_meV": -87.5}, {"pair": "V3–V3", "distance_Å": 3.77, "neighbours": 4, "spins": "parallel", "J_meV": -18.5}, {"pair": "V3–V3", "distance_Å": 4.84, "neighbours": 4, "spins": "parallel", "J_meV": 9.9}, {"pair": "V1–V2", "distance_Å": 4.11, "neighbours": 2, "spins": "parallel", "J_meV": 39.2}, {"pair": "V2–V3", "distance_Å": 3.98, "neighbours": 1, "spins": "opposed", "J_meV": 12.0}, {"pair": "V2–V3", "distance_Å": 4.79, "neighbours": 4, "spins": "parallel", "J_meV": 11.0}]}, "structure": {"cell": {"a": 2.665, "c": 20.217}, "sites": [["V", "1a", 0, 0, 0], ["V", "2g", 0, 0, 0.2031], ["V", "2g", 0, 0, 0.4002], ["Zn", "1d", 0.5, 0.5, 0.5], ["Al", "2h", 0.5, 0.5, 0.1012], ["Al", "2h", 0.5, 0.5, 0.3013]], "relaxed_in": "r²SCAN", "starting_structure": "a calculated one from the Alexandria database"}, "ground_state": {"method": "r²SCAN", "program": "dft", "energy_above_hull_meV_per_atom": null, "magnetic_order": "antiferromagnetic"}, "notes_on_the_results": {"notes": ["The state that began with all its spins parallel has lost its moments, and lies 72 meV per spin above this order in r²SCAN, which is far less than parallel spins do in the model. So its spins don't follow the model, and none of these values can be relied on.", "In this calculation it is a metal.", "All of one atom's couplings add up to: V1 +263, V2 +291, V3 +458 meV. In such a sum each counts as positive where it favours this order. The model fades them out between 12 and 24 Å, and each sum is of the faded ones, though the chief couplings are given whole. In the model, parallel spins lie 354 meV per spin above this order, with the structure held.", "In the model this order is stable against every small turn, so no spiral, canting or other order lies lower.", "Near its ordering temperature its more weakly coupled spins have lost most of their order, which loosens the ties among the rest. So that temperature is from a second Monte Carlo, on a larger sample that is shaped for the stiffness left there. It is only an estimate, and may be the temperature at which the order spreads across one of that sample's layers. In one direction its order has next to no stiffness, since its layers or chains are hardly coupled or since couplings cancel, and a lone layer or chain of such spins never quite orders. So the Monte Carlo's figure is only an estimate: the temperature at which the order spreads across the finite sample that was simulated, or across one of its layers. Whether and where the real crystal orders would depend on its anisotropy and on quantum fluctuations, which are left out. Couplings that oppose this order cancel 37% of those that favour it. The Monte Carlo's figure is sensitive to errors in that share.", "The magnons are from linear spin-wave theory without anisotropy. The higher magnons would be broadened by the electrons' spin flips.", "The response is on a k-mesh of 392 points, with a smearing of 0.1 eV.", "A metal's distant couplings converge slowly. In our test on 142 metals of up to 16 atoms, by the force theorem, a k-mesh 1.5 times as fine, with the couplings faded out by 36 Å, changed the mean-field temperature by a median 1%. It changed those stiffnesses and magnon speeds that we would give as values by a median 3%, and one in ten by over 14%, and it reversed the order's stability against small turns in 9 of the metals.", "The remaining notes are on the crystal's structure and ground state.", "The energy above the hull isn't given, since it didn't pass our checks."]}, "run_times": {"this_property": ["r²SCAN single point (20 atoms, 49 k-points, spin-polarised, light settings): 11 s on 4 vCPUs (AMD EPYC).", "r²SCAN single point with exchange couplings (20 atoms, 392 k-points, spin-polarised): 30 min on 16 vCPUs (Intel Xeon).", "UppASD, classical Heisenberg Monte Carlo temperature scan with the model's ground state and spin waves (10 spins and 9,806 couplings per cell, supercells of some thousands of spins): 14 min on 4 vCPUs (AMD EPYC).", "UppASD, classical Heisenberg Monte Carlo temperature scan on a larger sample (a supercell of some tens of thousands of spins): 28 min on 16 vCPUs (Intel Xeon).", "Together these used 16 vCPU-hours."]}}